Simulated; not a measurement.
{"material": "amorphous Ga₃₉Sn₃₄Zn₂₇ oxide", "nominal_atomic_percent": {"Ga": 15.38, "O": 60.55, "Sn": 13.41, "Zn": 10.65}, "how_its_cells_were_made": "The learned potential PET-MAD-S 1.6 cooled 6 melts of about 104 atoms (starting temperature 3300 to 3700 K) at 73 to 80 K/ps, with its pressure corrected to DFT's, to 45% of their starting temperature, and then to 300 K in a few ps. VASP, in r²SCAN+rVV10 without spin, then relaxed each glass's atoms and volume at 0 K. Springs kept the hot anions from pairing. So fast a quench leaves more disorder than a real glass has, and the composition may really crystallise or unmix.", "cell": "Number 6 of 6. One cell's values scatter about the glass's.", "atoms_in_the_cell": {"Ga": 16, "O": 63, "Sn": 14, "Zn": 11}, "structure": {"method": "A learned potential's quench, last relaxed in r²SCAN+rVV10 by our DFT code.", "cubic_cell_side_angstrom": 10.659, "positions_angstrom": {"Ga": [[10.59, 2.4, 10.3], [7.34, 8.78, 9.23], [3.01, 1.9, 10.27], [3.4, 3.01, 7.06], [8.6, 2.06, 4.19], [1.45, 1.9, 2.34], [7.88, 1.44, 8.84], [7.88, 6.64, 7.08], [6.64, 4.13, 3.27], [6.38, 4.03, 8.48], [9.84, 4.24, 2.36], [2.0, 5.06, 2.35], [10.25, 7.03, 5.85], [2.87, 0.54, 5.41], [5.0, 9.86, 0.65], [10.28, 7.59, 2.1]], "O": [[9.68, 8.91, 5.45], [10.32, 3.36, 6.82], [2.0, 2.25, 5.98], [5.45, 3.4, 2.06], [6.42, 4.31, 10.3], [4.39, 0.7, 10.12], [6.6, 9.54, 1.68], [0.08, 2.85, 1.45], [0.71, 8.12, 0.66], [6.89, 10.45, 8.17], [3.79, 8.47, 1.37], [9.92, 3.37, 4.0], [3.09, 6.39, 3.07], [7.71, 1.03, 2.81], [1.53, 6.86, 9.04], [9.58, 9.54, 2.48], [0.73, 5.83, 4.86], [7.24, 1.11, 10.61], [0.13, 9.2, 8.75], [5.48, 9.03, 9.7], [2.67, 5.32, 0.65], [9.88, 0.66, 0.19], [8.54, 6.53, 5.3], [4.55, 3.5, 5.63], [7.03, 6.91, 9.35], [3.97, 9.02, 7.36], [2.3, 4.6, 6.98], [4.53, 0.22, 2.16], [8.51, 7.0, 2.13], [6.07, 5.66, 4.09], [4.98, 4.95, 7.8], [3.17, 9.25, 4.52], [7.8, 4.83, 7.61], [3.95, 6.35, 9.64], [5.89, 8.45, 3.99], [4.08, 1.15, 7.06], [8.98, 2.9, 9.46], [1.35, 1.31, 9.59], [6.09, 7.06, 6.66], [8.63, 8.91, 10.5], [1.51, 10.5, 6.56], [3.43, 3.24, 9.04], [6.8, 0.04, 5.43], [6.52, 2.32, 7.88], [1.64, 0.13, 1.46], [0.25, 5.71, 2.16], [1.48, 0.73, 3.88], [1.28, 7.76, 6.32], [8.21, 8.43, 7.59], [9.55, 0.79, 5.12], [0.82, 8.25, 3.48], [5.86, 6.26, 1.41], [9.25, 0.74, 7.76], [7.11, 2.98, 4.64], [4.52, 1.08, 4.46], [1.92, 3.58, 3.48], [8.03, 4.24, 1.92], [2.91, 2.53, 1.33], [9.88, 6.38, 7.59], [9.34, 5.75, 10.17], [0.69, 4.03, 9.44], [2.6, 9.3, 9.69], [3.76, 6.76, 5.7]], "Sn": [[8.4, 10.11, 6.51], [5.12, 5.38, 5.85], [6.05, 10.46, 3.51], [2.23, 7.33, 4.61], [0.77, 10.11, 10.45], [2.4, 5.02, 8.95], [10.64, 10.03, 4.11], [4.88, 10.53, 8.37], [2.62, 7.46, 0.06], [9.65, 4.51, 8.4], [7.61, 6.04, 0.47], [1.89, 8.91, 7.78], [0.93, 3.89, 5.34], [8.32, 10.45, 1.14]], "Zn": [[4.85, 8.44, 5.68], [4.22, 2.13, 2.78], [0.29, 1.4, 7.01], [7.5, 7.16, 3.82], [5.26, 6.99, 8.47], [4.88, 7.26, 2.68], [6.88, 2.76, 0.79], [10.16, 7.42, 9.4], [5.85, 1.95, 5.9], [2.85, 9.82, 2.64], [4.69, 4.95, 0.57]]}}, "density": {"method": "The volume that VASP's r²SCAN+rVV10 gave after the learned potential's quench.", "known_error": "It was 4% from the measured density (root mean square) in 45 oxide glasses and dense films.", "g_per_cm3": 6.18}, "thermal_conductivity": {"method": "Calculated by the harmonic theory of Allen and Feldman, in r²SCAN+rVV10 without spin, by our plane-wave PAW DFT code. That relaxed the cell's atoms again at its volume, to 0.003 eV/Å, and found its force constants by perturbation theory, at 500 eV and Γ. They were interpolated to 4×4×4 wavevectors, with the long-ranged forces of the Born charges. A mode's diffusivity sums its couplings to the others by the heat flux, and we gave that sum's delta function a Gaussian's standard deviation of 1 meV, which is four spacings of the lower half of the modes. The modes have Bose–Einstein statistics, and the structure is frozen at every temperature. Anharmonicity, the long free paths of sound waves, any electrons' heat and a film's interfaces are left out.", "known_error": "It usually reads low, and it failed its check on films. For about 55 bulk oxide glasses at room temperature, it gave a median 0.8 of the measured value, and 0.65 to 1.1 for eight in ten. About a quarter of those were measured as diffusivities, which we multiplied by our own heat capacities. For 19 oxide and nitride films the median was 0.8 too, but that range was 0.5 to 1.6, and it predicted the changes between one laboratory's films no better than assuming none. In–Zn and In–Ga–Zn oxides read 0.45 to 0.75, and no oxide of Hf or Zr could be checked. Other temperatures are nearly unchecked, and the cold values can be much lower still, as Si₃N₄'s was at 100 K.", "cautions": ["Some of these results are doubtful; see the notes after them."], "at_300_k_w_per_m_k": 0.888, "along_x_y_and_z_at_300_k_w_per_m_k": [0.849, 0.909, 0.905], "by_temperature_w_per_m_k": {"100 K": 0.472, "150 K": 0.637, "200 K": 0.752, "250 K": 0.832, "300 K": 0.888, "400 K": 0.957, "500 K": 0.994, "600 K": 1.02}, "notes_on_the_results": {"cautions": ["In this cell, the Bragg reflections are near or over our limit for a glass, so there may be some crystalline order."]}}, "dielectric_response": {"method": "Perturbation theory in r²SCAN+rVV10 by our DFT code, on a shifted 2×2×2 mesh, with the ions' part from the harmonic modes at Γ. One soft mode can dominate that part in a cell.", "known_error": "These weren't themselves checked against measurements. In 356 oxide cells both constants were a median 2% above those of a method in VASP, whose static constant erred by about 25% against measured oxides. That one was 1.6 to 1.8 times too high for five of nine films with much La or Zr, and only 0.4 to 0.6 of the four highest measured constants, those of Nb₂O₅, SrTa₂O₆, LaLuO₃ and a bismuth borate.", "electronic_dielectric_constant": 4.16, "static_dielectric_constant": 13.8, "mean_born_charges_e": {"Ga": 3.06, "O": -2.07, "Sn": 4.03, "Zn": 2.26}}, "run_times": ["r²SCAN+rVV10 relaxation, perturbation theory with a field and Allen–Feldman sums in our DFT code (104 atoms): 781 s on 16 vCPUs (AMD EPYC)."]}